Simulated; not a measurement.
{"material": "amorphous As₈Te₆₀S₃₂", "nominal_atomic_percent": {"As": 8.0, "S": 32.0, "Te": 60.0}, "how_its_cells_were_made": "A learned potential (a NEP) cooled 6 melts of about 100 atoms (starting temperature 1200 K) at 0.7 K/ps, under 0.3 GPa, and another, PET-MAD, annealed them. VASP, in r²SCAN+rVV10 without spin, then relaxed each glass's atoms and volume at 0 K. The melts were cooled under a load, which was chosen to bring six trial glasses near their measured densities. So fast a quench leaves more disorder than a real glass has, and the composition may really crystallise or unmix.", "cell": "Number 3 of 6. One cell's values scatter about the glass's.", "atoms_in_the_cell": {"As": 8, "S": 32, "Te": 60}, "structure": {"method": "A learned potential's quench, last relaxed in r²SCAN+rVV10 by our DFT code.", "cubic_cell_side_angstrom": 14.677, "positions_angstrom": {"As": [[9.99, 5.67, 2.92], [10.89, 0.14, 4.96], [3.53, 11.44, 4.7], [13.32, 13.97, 1.59], [14.35, 5.93, 6.56], [0.62, 8.62, 8.05], [10.07, 14.09, 14.59], [8.76, 12.94, 7.03]], "S": [[10.1, 10.93, 0.29], [2.94, 11.21, 6.8], [11.37, 5.92, 4.76], [1.73, 10.28, 3.75], [12.37, 13.96, 14.16], [9.87, 7.85, 2.15], [11.42, 5.02, 1.35], [0.14, 0.99, 1.46], [10.09, 14.18, 2.14], [8.09, 12.91, 4.79], [13.04, 0.37, 4.63], [13.83, 10.55, 9.98], [8.7, 1.65, 10.61], [1.6, 8.17, 10.12], [14.33, 13.31, 7.68], [0.37, 4.12, 7.71], [5.17, 9.69, 4.52], [7.13, 5.56, 4.73], [10.64, 9.08, 8.66], [7.15, 14.36, 7.6], [7.79, 12.37, 12.23], [12.58, 4.27, 12.46], [13.5, 7.29, 8.28], [10.54, 7.96, 13.31], [10.58, 14.39, 7.19], [0.3, 4.28, 0.74], [0.35, 12.54, 1.16], [8.41, 2.34, 5.32], [1.58, 7.19, 6.58], [10.4, 2.41, 4.87], [12.04, 7.79, 11.94], [1.28, 5.0, 4.15]], "Te": [[13.69, 6.37, 13.01], [8.1, 8.91, 3.42], [13.8, 2.36, 6.19], [3.28, 0.39, 6.66], [13.67, 4.91, 2.77], [8.29, 2.37, 2.11], [5.58, 14.18, 3.09], [3.5, 3.04, 13.27], [0.61, 9.67, 13.5], [2.29, 5.9, 10.25], [6.3, 11.66, 1.4], [3.98, 13.79, 13.26], [2.23, 2.22, 10.77], [14.13, 7.8, 2.35], [4.27, 3.9, 7.16], [5.26, 8.91, 10.82], [3.06, 0.09, 2.12], [4.67, 13.08, 10.56], [6.87, 4.71, 1.33], [5.02, 12.81, 7.21], [8.25, 3.05, 7.62], [8.1, 5.81, 6.92], [12.51, 11.3, 3.95], [4.81, 8.26, 6.47], [3.22, 10.79, 10.48], [8.23, 6.09, 10.64], [1.78, 14.03, 4.48], [9.19, 5.92, 13.23], [9.79, 12.54, 10.9], [4.45, 1.88, 9.2], [3.69, 8.5, 2.21], [4.21, 7.16, 12.89], [13.69, 4.02, 10.14], [4.67, 5.8, 4.62], [9.38, 9.14, 6.12], [1.41, 2.61, 4.56], [14.19, 0.56, 9.18], [6.87, 0.91, 12.01], [6.82, 9.71, 8.01], [3.92, 11.41, 0.01], [8.97, 9.9, 10.1], [13.95, 2.42, 14.3], [13.71, 10.49, 1.05], [12.58, 11.78, 8.32], [4.8, 6.0, 8.89], [9.29, 11.84, 2.86], [5.77, 7.65, 0.49], [11.98, 8.36, 4.82], [11.25, 3.3, 8.78], [1.66, 7.45, 0.45], [8.09, 10.47, 13.91], [9.96, 2.06, 14.18], [0.08, 10.78, 5.45], [13.51, 11.9, 12.0], [10.55, 5.97, 9.13], [4.48, 3.96, 2.4], [6.67, 0.61, 0.72], [0.62, 14.0, 11.48], [10.81, 1.0, 11.68], [5.92, 3.58, 12.25]]}}, "density": {"method": "The volume that VASP's r²SCAN+rVV10 gave after the learned potential's quench.", "known_error": "It was about 4% under the measured density in 32 chalcogenide glasses and films.", "g_per_cm3": 4.87}, "thermal_conductivity": {"method": "Calculated by the harmonic theory of Allen and Feldman, in r²SCAN+rVV10 without spin, by our plane-wave PAW DFT code. That relaxed the cell's atoms again at its volume, to 0.003 eV/Å, and found its force constants by perturbation theory, at 300 eV and Γ. They were interpolated to 4×4×4 wavevectors. The long-ranged forces of the Born charges are left out in this cell, where the filled and empty levels at that k-point, which may be a defect's, lie within 0.5 eV, and the levels there are smeared by 0.05 eV. A mode's diffusivity sums its couplings to the others by the heat flux, and we gave that sum's delta function a Gaussian's standard deviation of 0.33 meV, which is four spacings of the lower half of the modes. The modes have Bose–Einstein statistics, and the structure is frozen at every temperature. Anharmonicity, the long free paths of sound waves, any electrons' heat and a film's interfaces are left out.", "known_error": "It usually reads low, and it failed its check on changes. For about 35 chalcogenide glasses and films at room temperature, it gave a median of about 0.75 of the measured value, and 0.6 to 1.15 for eight in ten. Most bulk selenides read about 0.7, as did Ge₂Sb₂Te₅, the best-measured film, while one laboratory's films and two Te-rich glasses mostly read high. It followed the changes among bulk Ge–Ga–Se glasses, but among like tellurides it did worse than assuming none. Other temperatures are unchecked, and many such glasses soften or crystallise below 600 K.", "cautions": ["Some of these results are doubtful; see the notes after them."], "at_300_k_w_per_m_k": 0.149, "along_x_y_and_z_at_300_k_w_per_m_k": [0.14, 0.154, 0.154], "by_temperature_w_per_m_k": {"100 K": 0.138, "150 K": 0.145, "200 K": 0.147, "250 K": 0.148, "300 K": 0.149, "400 K": 0.15, "500 K": 0.15, "600 K": 0.15}, "notes_on_the_results": {"cautions": ["In this cell, some interpolated modes away from Γ are imaginary, and are left out."]}}, "run_times": ["r²SCAN+rVV10 relaxation, perturbation theory and Allen–Feldman sums in our DFT code (100 atoms): 1,027 s on 16 vCPUs (Intel Xeon)."]}